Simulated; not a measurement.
{"property": "formation energy and charge levels of a defect in a 2D semiconductor or insulator", "host": "monolayer SnSe (puckered)", "formula": "SnSe", "defect": "Na on a site of Sn", "symbol": "Na_Sn", "series": ["Atoms on a site of Sn, in monolayer SnSe, with what is put in changing", "Monolayers with Na on the site of a cation, with the host changing"], "method": "Plane-wave PAW DFT in our DFT code, on a free-standing monolayer that repeats only in its plane, with no symmetry and no vibrations. r²SCAN+rVV10 made 62 rough relaxations in a cell of 48 sites at one k-point, from different sites, remade bonds, random moves and net spins, and from the lowest neutral shapes among 120 relaxations in a learned potential. The search had no starts from the learned potential PET-MAD. In 3,051 other cases its starts gave a neutral form over 0.1 eV (4% of a typical gap) below the other first starts' in 1.0%, and such a form of another defect in 2.4%. That test covered only neutral states. r²SCAN+rVV10 relaxed the lowest few at each charge in the main cell of 100 sites at Γ, and HSE06, which has no dispersion here, relaxed the lowest few of those, and each charge's shape at the next. r²SCAN+rVV10 also tried HSE06's lowest. rev-vdW-DF2 relaxed only r²SCAN+rVV10's lowest, or failing that HSE06's. Each of these three functionals has its own lattice, which is held. Forces were brought under 0.025 eV/Å. The charges from −2 to +2 were tried. The screened hybrid is a single point on HSE06's structure. It is r²SCAN with a share of exact exchange that follows the sheet's calculated screening, from 7% at short range to 100% at long range. Spin–orbit coupling is only in the values that name it, which are single points with any moment along the normal. Each listed charge's lowest state in the main cell was tested by our DFT code's search for lower electronic states. A charged cell is corrected to a lone defect by our own form of the dielectric-slab correction (after Komsa and others, Phys. Rev. X 4, 031044), with r²SCAN+rVV10's static polarisabilities and the far atoms' potentials. The large cell has 196 sites.", "lab_check_and_known_error": "This kind missed its lab check for levels, sites and ionisation energies, and passed it for the type of doping. The levels were measured by tunnelling in Mo and W dichalcogenides on substrates, while these sheets are free, and are themselves uncertain by 0.1 to 0.35 eV. With spin–orbit shifts added, HSE06's one-electron levels missed 21 measured depths by 0.30 eV on average (14% of the gap, against a mark of 10%), mostly by being shallower, and ordered 87% of clearly different pairs rightly. Its charge transition levels missed 12 by 0.29 eV (15%), the screened hybrid's by 0.27 (14%), and both ordered only 55% rightly. HSE06 had the measured type of doping in 24 of 26 cases, and the site, shape or spin in 10 of 14, some of them measured on thicker crystals, and two hosts' ionisation energies missed by 3% on average. Before doubtful measurements were set aside those were 25 of 29, 10 of 15 and, for three hosts, 6%. No formation energy was checked against a measurement. In r²SCAN+rVV10, and mostly in Mo and W dichalcogenides, a cell about twice as large moved formation energies and levels by 0.02 eV on average (under 1% of the mean energy or gap), though a shallow carrier's can move by 0.2. In that functional VASP repeated 49 formation energies to 0.02 eV on average (0.7% of their mean size), and 99 levels to under 0.01 eV (0.3% of the gap). In 59 cases from across this kind, a search with three times the starts found an HSE06 state that was over 0.1 eV lower (4% of a typical gap) at 10 of 195 charges, by up to 0.85 eV, though at none in a Mo or W dichalcogenide.", "definitions": "A defect counts as named while its guests stay near their sites and no other atom leaves its own by most of a bond. Other defects of the same atoms, such as swaps, weren't searched in full. Charge transition levels are thermodynamic, between the lowest shapes and spins found at each charge, and include the weakly screened energy of charging a sheet in vacuum. Of the band gaps, only the screened hybrid's and G₀W₀'s have that energy too, so a level just beyond another method's edge (a negative depth) can be inside a free sheet's gap. The screened hybrid's depths can be a few tenths of an eV too large, as its gap is mostly wider than G₀W₀'s and lacks spin–orbit coupling. A substrate or a dielectric would narrow the gap, and make donors and acceptors shallower. A carrier spreads over the cell if its mean weight on the outer half of the atoms is over 60% of that on all. A charge that is only such a carrier isn't counted, and a method that doesn't hold a charge has no value for its levels. A defect that is positive at mid-gap acts as a donor, and one that is negative as an acceptor, while a neutral one may still be a deep trap. There two charges are given where a level lies within 0.1 eV, and a neutral defect's spread carrier counts as given up. The screening length is 2π times the in-plane polarisability. One-electron levels are Kohn–Sham eigenvalues above that method's valence band, aligned by the far atoms with no charge correction. They're among the ten bands on either side of the last filled one, less those that spread over the cell. Without spin or spin–orbit coupling each holds two electrons. HSE06's solid reservoirs have r²SCAN+rVV10's cells, which are scaled to its own minimum unless they hold layers, chains or molecules. In a limit that is rich in one of the host's elements, the monolayer sets the other's, and no further compound is considered. A method in which the monolayer is unstable against its elements has no such limits. Heights count from the bent sheet, and nearest atoms are in Å from the defect's middle, with z along the normal. Moments are Hirshfeld's. A small v is a vacancy.", "notes": ["At the charge +2, r²SCAN+rVV10 didn't hold a further hole at the defect.", "At the charge -2, r²SCAN+rVV10 didn't hold a further electron at the defect."], "host_values": {"lattice_constants_Å": {"HSE06": [4.196, 4.51], "r²SCAN+rVV10": [4.168, 4.492], "rev-vdW-DF2": [4.267, 4.393]}, "bonds_in_HSE06_Å": {"Sn–Se": [2.69, 2.82]}, "band_gap_eV": {"HSE06": 1.6, "screened hybrid": 2.19, "r²SCAN+rVV10": 1.39, "rev-vdW-DF2": 1.01, "r²SCAN+rVV10 with spin–orbit coupling": 1.3, "G₀W₀ from r²SCAN, on HSE06's structure": 2.22}, "valence_band_from_the_vacuum_eV": {"HSE06": -4.77, "screened hybrid": -5.08, "r²SCAN+rVV10": -4.65, "rev-vdW-DF2": -4.53, "r²SCAN+rVV10 with spin–orbit coupling": -4.64}, "static_screening_length_in_r²SCAN+rVV10_Å": 116.7, "carriers_trapped_by_the_perfect_sheet": {"about": "In the same cells and methods, the sheet with no defect was searched for a pair of holes or of electrons that traps itself, from joined atoms and broken bonds, and in HSE06 for a single carrier, from a few distortions. A positive depth means that they are lower trapped than in the band, and a negative one that the state is metastable. No barrier to trapping was calculated, and none of this was checked against a measurement.", "states": [{"carriers": "two electrons", "structure_in_HSE06": "Of the host's atoms, these have drawn together: Se–Sn from 3.37 to 2.87 Å, Se–Sn from 3.37 to 2.95 Å and Sn–Sn from 4.20 to 3.13 Å. Of the host's atoms, these have drawn apart: Se–Sn from 2.82 to 3.43 Å (×2). The sheet bends by 0.4 Å across the cell.", "transition": "(0/-2)", "below_the_conduction_band_eV": {"HSE06": -0.22, "screened hybrid": 0.1, "r²SCAN+rVV10": -0.31}}]}, "formation_energy_eV_per_formula_unit": {"HSE06": -0.79, "r²SCAN+rVV10": -0.65, "rev-vdW-DF2": -0.69}}, "formation_energy_when_neutral_eV": {"caution": "Some of these results are doubtful; see the notes after them.", "from bcc Na and α-Sn": {"HSE06": -0.85, "r²SCAN+rVV10": -1.13, "rev-vdW-DF2": -0.96, "r²SCAN+rVV10 in the large cell": -1.03}, "on the two limits": "They are lower bounds, since a guest's own compounds with the host's elements may form first, which can raise them by several eV.", "Sn-rich, with Na from bcc Na": {"HSE06": -0.85, "r²SCAN+rVV10": -1.13, "rev-vdW-DF2": -0.96}, "Se-rich, with Na from bcc Na": {"HSE06": -1.64, "r²SCAN+rVV10": -1.78, "rev-vdW-DF2": -1.64}, "notes_on_the_results": {"caution": ["A carrier spreads over the cell, so this value depends on the cell's size. In r²SCAN+rVV10 it moves by +0.29 eV from Γ to the zone's boundary."]}}, "charge_with_the_Fermi_level_at_mid_gap": {"HSE06": "-1", "screened hybrid": "-1", "r²SCAN+rVV10": "-1", "rev-vdW-DF2": "-1"}, "charges_stable_within_the_gap": {"HSE06": [1, 0, -1], "screened hybrid": [1, 0, -1]}, "charge_transition_levels": [{"transition": "(+1/0)", "caution": "Some of these results are doubtful; see the notes after them.", "from_the_vacuum_eV": {"HSE06": -4.59, "screened hybrid": -4.64, "r²SCAN+rVV10": -4.81, "r²SCAN+rVV10 with spin–orbit coupling": -4.82, "r²SCAN+rVV10 in the large cell": -4.75}, "above_the_valence_band_eV": {"HSE06": 0.19, "screened hybrid": 0.44, "r²SCAN+rVV10": -0.16, "r²SCAN+rVV10 with spin–orbit coupling": -0.17, "r²SCAN+rVV10 in the large cell": -0.09}, "below_the_conduction_band_eV": {"HSE06": 1.41, "screened hybrid": 1.75, "r²SCAN+rVV10": 1.55, "r²SCAN+rVV10 with spin–orbit coupling": 1.47, "r²SCAN+rVV10 in the large cell": 1.48}, "notes_on_the_results": {"caution": ["A carrier spreads over the cell at one of the two charges, so this value depends on the cell's size. In r²SCAN+rVV10 it moves by +0.29 eV from Γ to the zone's boundary. At the charge +1 the carrier is lower when spread over the cell in r²SCAN+rVV10, where a higher state that holds it is counted."]}}, {"transition": "(0/-1)", "caution": "Some of these results are doubtful; see the notes after them.", "from_the_vacuum_eV": {"HSE06": -4.49, "screened hybrid": -4.58, "r²SCAN+rVV10": -4.4, "rev-vdW-DF2": -4.33, "r²SCAN+rVV10 with spin–orbit coupling": -4.4, "r²SCAN+rVV10 in the large cell": -4.49}, "above_the_valence_band_eV": {"HSE06": 0.28, "screened hybrid": 0.5, "r²SCAN+rVV10": 0.25, "rev-vdW-DF2": 0.2, "r²SCAN+rVV10 with spin–orbit coupling": 0.24, "r²SCAN+rVV10 in the large cell": 0.17}, "below_the_conduction_band_eV": {"HSE06": 1.32, "screened hybrid": 1.69, "r²SCAN+rVV10": 1.14, "rev-vdW-DF2": 0.81, "r²SCAN+rVV10 with spin–orbit coupling": 1.06, "r²SCAN+rVV10 in the large cell": 1.22}, "notes_on_the_results": {"caution": ["A carrier spreads over the cell, so this is a shallow, band-like level whose depth is mostly set by the cell's size, above all in the screened hybrid. In r²SCAN+rVV10 it moves by -0.30 eV from Γ to the zone's boundary."]}}], "agreement_of_the_methods": "HSE06, r²SCAN+rVV10 and rev-vdW-DF2 agree on the sign of the formation energy from the elements, and span 0.28 eV, or 25% of the largest. HSE06, screened hybrid, r²SCAN+rVV10 and rev-vdW-DF2 agree on its charge at mid-gap. From the vacuum, the 3 functionals' (+1/0) levels span 0.22 eV, or 14% of HSE06's gap. From the vacuum, the 4 functionals' (0/-1) levels span 0.25 eV, or 16% of HSE06's gap.", "states": [{"charge": 1, "method": "HSE06", "net_spin_μB": 0, "structure": "One Se lies 0.66 Å outwards and 1.00 Å sideways from a site of Se, with 2 Sn at 2.53 and 2.80 Å and 1 Na at 3.13 Å. From it, that site's other neighbours are 1 Sn at 4.15 Å. One Na lies 0.30 Å inwards and 0.21 Å sideways from a site of Sn, with 5 Se at 2.97, 3.01, 3.09 (×2) and 3.13 Å. Those two sites are 2.70 Å apart. Of the host's atoms, these have drawn together: Se–Sn from 3.37 to 2.85 Å. The sheet bends by 0.2 Å across the cell.", "Bader_charges_e": ["Se -0.83", "Na +0.86"], "one_electron_levels_in_the_gap_eV": {"HSE06": ["1.35: empty, 52% on Se, 47% on Sn"], "r²SCAN+rVV10 with spin–orbit coupling": ["0.88 (×2): empty"]}, "charge_correction_eV": 0.42, "nearest_atoms": ["Se 0.37 -0.26 -1.73", "Na -0.37 0.26 1.26", "Sn 1.55 -2.22 -0.66", "Sn 1.87 2.09 -1.51", "Se 1.81 -1.75 1.80", "Se -2.50 -1.80 1.29", "Se 1.68 2.58 1.16", "Se -2.37 2.62 1.28", "Sn -2.68 2.54 -1.37", "Sn -2.50 -2.09 -1.34", "Se 3.97 0.41 -1.03", "Se -0.33 -3.99 -1.04"]}, {"charge": 0, "method": "HSE06", "net_spin_μB": 1, "structure": "One Na lies 0.08 Å inwards and 0.12 Å sideways from a site of Sn, with 5 Se at 2.90, 2.99 (×2) and 3.17 (×2) Å.", "largest_moments_μB": ["Se 0.05"], "Bader_charges_e": ["Na +0.86"], "holes_spread_over_the_cell": 1, "one_electron_levels_in_the_gap_eV": {"HSE06": [], "r²SCAN+rVV10 with spin–orbit coupling": []}, "nearest_atoms": ["Na 0.00 0.00 1.40", "Se 0.00 0.20 -1.50", "Se 2.16 -2.07 1.42", "Se -2.16 -2.07 1.42", "Se -2.04 2.43 1.28", "Se 2.04 2.43 1.28", "Sn 2.07 -2.29 -1.23", "Sn -2.07 -2.29 -1.23", "Sn -2.04 2.04 -1.41", "Sn 2.03 2.04 -1.41"]}, {"charge": -1, "method": "HSE06", "net_spin_μB": 0, "structure": "One Na lies 0.14 Å inwards and 0.13 Å sideways from a site of Sn, with 5 Se at 2.87, 2.99 (×2) and 3.16 (×2) Å.", "Bader_charges_e": ["Na +0.86"], "one_electron_levels_in_the_gap_eV": {"HSE06": [], "r²SCAN+rVV10 with spin–orbit coupling": []}, "charge_correction_eV": 0.44, "nearest_atoms": ["Na 0.00 0.00 1.21", "Se -0.01 0.20 -1.65", "Se -2.16 -2.06 1.28", "Se 2.15 -2.07 1.28", "Se 2.03 2.40 1.12", "Se -2.04 2.40 1.12", "Sn 2.04 2.02 -1.58", "Sn -2.05 2.02 -1.58", "Sn 2.07 -2.33 -1.37", "Sn -2.08 -2.33 -1.37"]}], "lowest_neutral_shapes_of_the_search": [{"method": "r²SCAN+rVV10, roughly, in the small cell", "above_the_lowest_eV": 0.0, "net_spin_μB": 1, "structure": "One Na lies 0.12 Å inwards and 0.21 Å sideways from a site of Sn, with 5 Se at 2.96 (×2), 2.99, 3.04 and 3.16 Å."}, {"method": "r²SCAN+rVV10, roughly, in the small cell", "above_the_lowest_eV": 0.1, "net_spin_μB": 1, "structure": "One Na lies 0.16 Å sideways from a site of Sn, with 5 Se at 2.86, 3.08 (×2), 3.19 and 3.21 Å."}], "run_times": ["r²SCAN+rVV10 single point in our DFT code (48 atoms): 23 s on 4 vCPUs (AMD EPYC).", "r²SCAN+rVV10 rough relaxations of the search, up to eight in turn, in our DFT code, 16 runs (48 atoms): 68 to 3,595 s each on 4 vCPUs (AMD EPYC 9755).", "relaxations with a learned potential, and not DFT (48 atoms): 2 s on one shared H100.", "r²SCAN+rVV10 single point in our DFT code, 5 runs (100 atoms): 43 to 192 s each on 16 vCPUs (AMD EPYC, AMD EPYC 9755).", "r²SCAN+rVV10 relaxation in our DFT code, 9 runs (100 atoms): 184 to 563 s each on 16 vCPUs (AMD EPYC 9755, Intel Xeon 6975P-C).", "HSE06 single point in our DFT code (100 atoms): 12 s on one H200.", "HSE06 relaxation in our DFT code, 7 runs (100 atoms): 14 to 31 s each on one H100.", "HSE06 search for a lower electronic state in our DFT code, 3 runs (100 atoms): 33 to 40 s each on one H100.", "r²SCAN+rVV10 search for a lower electronic state in our DFT code, 3 runs (100 atoms): 320 to 530 s each on 16 vCPUs (AMD EPYC 9755).", "screened hybrid single point in our DFT code (100 atoms): 36 s on one H200.", "screened hybrid single point with a search for a lower electronic state in our DFT code, 3 runs (100 atoms): 47 to 118 s each on one H100.", "rev-vdW-DF2 single point in our DFT code (100 atoms): 33 s on 16 vCPUs (AMD EPYC).", "rev-vdW-DF2 relaxation with a search for a lower electronic state in our DFT code, 3 runs (100 atoms): 156 to 417 s each on 16 vCPUs (AMD EPYC 9755, Intel Xeon 6975P-C).", "r²SCAN+rVV10 spin–orbit single point in our DFT code (100 atoms): 15 s on one H200.", "r²SCAN+rVV10 spin–orbit single point with a search for a lower electronic state in our DFT code, 3 runs (100 atoms): 16 to 33 s each on one H100.", "r²SCAN+rVV10 single point in our DFT code (196 atoms): 20 s on one H100.", "r²SCAN+rVV10 relaxation in our DFT code, 3 runs (196 atoms): 21 to 28 s each on one H100."]}